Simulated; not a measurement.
{"formula": "Cu3Ag", "space_group": "C2/c", "property": "plasma frequency and Fermi velocity", "method": {"name": "r²SCAN", "program": "The DFT code and BoltzTraP2 26.3.1", "known_error": "In our tests on 28 metals, its plasma frequencies missed the measured ones by 13% in the median and were mostly too high, most of all in the magnets Fe and FeSn, at 1.7 and 2.6 times the measured."}, "notes": ["BoltzTraP2 interpolated the bands from 1478 irreducible k-points. The sums over the Fermi surface are at 300 K, without spin–orbit coupling. The plasma frequency is Drude's, unscreened. All electrons are taken to have one mean free path λ, which isn't calculated. Correlations that make electrons heavier are left out."], "caution": "The crystal's structure or ground state is in some doubt; see the notes after the results.", "structure": {"cell": {"a": 5.268, "b": 10.553, "c": 4.584, "beta": 125.46}, "sites": [["Cu", "4e", 0, 0.0515, 0.25], ["Cu", "4e", 0, 0.5651, 0.25], ["Cu", "4e", 0, 0.816, 0.25], ["Ag", "4e", 0, 0.318, 0.25]], "relaxed_in": "r²SCAN", "starting_structure": "a calculated one from the Open Quantum Materials Database"}, "values": {"plasma_frequency_eV": 8.37, "rms_fermi_velocity_1e5_m_per_s": 11.2, "resistivity_times_mean_free_path_1e-16_ohm_m2": 8.09, "lowest_plasma_frequency_eV": 8.12, "highest_plasma_frequency_eV": 8.77, "resistivity_times_mean_free_path_along_best_axis_1e-16_ohm_m2": 7.31, "resistivity_times_mean_free_path_along_worst_axis_1e-16_ohm_m2": 8.86}, "ground_state": {"method": "r²SCAN", "program": "dft", "energy_above_hull_meV_per_atom": 101, "magnetic_order": "none"}, "notes_on_the_results": {"notes": ["The plasma frequency is 8.77 eV at 3° from the normal to the ab plane, 8.20 at 3° from a and 8.12 along b, with a root mean square of 8.37. On their own k-mesh, these sums have 0.28 states per eV and atom at the Fermi level.", "The resistivity times λ is 7.31 × 10⁻¹⁶ Ω m² normal to the ab plane, 8.24 along a and 8.86 along b, with a harmonic mean of 8.09.", "The remaining notes are on the crystal's structure and ground state.", "Another structure of this formula, one from OQMD in space group P4/nmm, lies 43 meV per atom below the crystal."]}, "run_times": {"this_property": ["r²SCAN single point with band energies, 6 runs (8 atoms, 432 k-points): from 18 s (bands at 320 k-points) to 55 s (bands at 739 k-points) on 16 vCPUs (Intel Xeon), summing to 2.8 min.", "BoltzTraP2, band interpolation and Boltzmann transport, 3 runs (8 atoms, 7 bands): from 11 s (228 irreducible k-points) to 18 s (1,478 irreducible k-points) on 4 vCPUs (AMD EPYC), summing to 41 s.", "Together these used 47 vCPU-minutes."]}}